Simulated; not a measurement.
{"formula": "Y5AuTe4", "space_group": "I4/m", "property": "band gap", "method": {"name": "HSE06, without phonons or spin–orbit coupling, but for the values that name the coupling", "program": "dft", "known_error": "In our tests HSE06 closed several narrow gaps, of up to 0.3 eV, and an optical one of 0.75 eV. A zero can also be false where the real crystal has a lower symmetry."}, "notes": ["The calculation keeps the crystal's symmetry, so it could miss a gap that needs orbitals or charges to order, or atoms to pair."], "structure": {"cell": {"a": 9.663, "c": 6.117}, "sites": [["Y", "2a", 0, 0, 0], ["Y", "8h", 0.2232, 0.4035, 0], ["Au", "2b", 0, 0, 0.5], ["Te", "8h", 0.0903, 0.6934, 0]], "relaxed_in": "r²SCAN+rVV10", "starting_structure": "a calculated one from the Alexandria database"}, "values": {"band_gap_eV": 0.0, "band_gap_with_spin_orbit_eV": 0.0}, "ground_state": {"method": "r²SCAN+rVV10", "program": "dft", "energy_above_hull_meV_per_atom": 21, "band_gap_eV": 0.0, "band_gap_with_spin_orbit_eV": 0.0, "magnetic_order": "none"}, "notes_on_the_results": {"notes": ["The valence and conduction bands overlap, by at least 0.55 eV.", "When HSE06 is made self-consistent with spin–orbit coupling, any gap is still under 0.05 eV."]}, "run_times": {"this_property": ["HSE06 single point with band energies (10 atoms, 81 k-points, bands at 11 k-points): 4.9 min on 16 vCPUs (AMD EPYC).", "HSE06+SOC single point with band energies (10 atoms, 81 k-points, bands at 1 k-point): 8.1 min on 32 vCPUs (AMD EPYC).", "Together these used 5.6 vCPU-hours."]}}